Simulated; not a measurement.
{"formula": "MgMn3Te4", "space_group": "P-4m2", "property": "refractive index and optical absorption", "method": {"name": "r²SCAN+rVV10 by independent particles, moved to HSE06's gap, without excitons, local fields, phonons or spin–orbit coupling", "program": "dft", "known_error": "We have no test on magnets, and in our tests on 54 other crystals with direct gaps over 1.2 eV, it missed the refractive index measured below the gap by 3% on average."}, "notes": ["In a magnet one shift for all transitions is crude, and those within an ion's own shell, which colour many such crystals, are missing. If p, d or f levels of Te form a band edge, spin–orbit coupling mixes them, which can brighten a weak or forbidden transition, though not one that parity forbids.", "Spin–orbit coupling, which is left out, narrows the band gap by an estimated 0.15 eV, and may move the onsets by as much.", "The onsets share the error of HSE06's gap. In our tests on eight chalcogenides of divalent manganese, HSE06 missed the measured gap by 0.3 eV on average, and was about 1 eV too narrow in the one oxide.", "The remaining notes are on the crystal's structure and ground state.", "Without a U, the gap in r²SCAN+rVV10 of a compound with moments on an open d shell can be several times too narrow.", "With spin–orbit coupling a gap in r²SCAN+rVV10 is usually too narrow, so it needn't be nearer the real one than the gap without.", "r²SCAN+rVV10 can choose the wrong magnetic order, or give one to a crystal that really has none."], "structure": {"cell": {"a": 4.462, "c": 12.656}, "sites": [["Mg", "1a", 0, 0, 0], ["Mn", "1d", 0, 0, 0.5], ["Mn", "2f", 0.5, 0.5, 0.2537], ["Te", "2g", 0, 0.5, 0.1307], ["Te", "2g", 0, 0.5, 0.6231]], "relaxed_in": "r²SCAN+rVV10", "starting_structure": "a calculated one from the Alexandria database"}, "values": {"refractive_index_at_long_wavelengths": 2.43, "electronic_permittivity": 5.92, "refractive_index_at_589_nm": 2.62, "refractive_index_at_589_nm_by_polarisation": {"across c": 2.63, "along c": 2.59}, "birefringence_at_long_wavelengths": 0.025, "birefringence_at_589_nm": 0.038, "abbe_number": 9.5, "onset_of_direct_absorption_at_1_per_μm_eV": 3.2, "onset_above_band_gap_eV": 0.24, "onset_of_direct_absorption_at_10_per_μm_eV": 3.36, "direct_absorption_at_589_nm_per_μm": 0, "efficiency_of_an_ideal_solar_cell_0.5_μm_thick_by_direct_absorption_percent": 2.9}, "ground_state": {"method": "r²SCAN+rVV10", "program": "dft", "energy_above_hull_meV_per_atom": 25, "magnetic_order": "antiferromagnetic"}, "notes_on_the_results": {"notes": ["Every transition is moved up by 0.83 eV, which makes the least direct gap 2.97 eV, as in HSE06. That is also its band gap.", "The transition across r²SCAN+rVV10's least direct gap is forbidden or nearly so: its Kane energy 2|p|²/m is under 0.01 eV. The first transition at that point whose mean Kane energy is 1 eV or more lies 0.83 eV higher.", "The polarisations' onsets lie close together: their spread, from where one reaches 1 per μm to where all do, is 0.03 eV.", "Up to 10 eV, the mean ε₂, smoothed, has peaks of 8.6 at 4.3 eV and 8.9 at 6.7 eV.", "Sunlight (AM1.5G) offers 2.1 mA/cm² above the band gap of 2.97 eV, of which a film 500 nm thick on a mirror, with no reflection at its front, absorbs 1.2. With only the radiative loss of a perfect absorber with that gap, a film's efficiency would be 2.9%."]}, "run_times": {"this_property": ["HSE06 single point with band energies (16 atoms, 16 k-points, bands at 4 k-points, spin-polarised): 2.1 min on 16 vCPUs (AMD EPYC).", "r²SCAN+rVV10 single point with independent-particle optics, 2 runs (16 atoms, 72 k-points, spin-polarised): 56 s (1 k-point for the optics, 61 empty bands) and 14 min (118 empty bands) on 16 vCPUs (AMD EPYC).", "Together these used 4.5 vCPU-hours."]}}